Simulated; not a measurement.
{"material": "amorphous SiO₂/largely crystalline HfO₂ with an oxide layer of 75% La and 25% Li", "family": "dipole layers between amorphous silica and largely crystalline hafnia", "design": {"dopant": "La", "codopant": "Li", "share": 25}, "added_cations_1e14_per_cm2": {"La": 5.44, "Li": 1.81}, "method": "Learned potentials made this structure. NEP89 quenched the two films, and PET-MAD relaxed them, and then, with every mass set to 25 u, melted the middle of the stack at 5000 K, held it at 3200 K for 4.5 ps, cooled it to 1400 K in 9 ps and then to 100 K, and relaxed it. r²SCAN at 500 eV (PAW, Γ point, dipole correction) then relaxed it for up to 12 steps, towards 0.12 eV/Å. Atoms tagged 0 stayed where the potentials put them, and those tagged 2 moved as one body. The undoped stacks' and crystalline oxides' values were calculated beforehand in the DFT code, with the same PAW files. A threshold shift is the vacuum step of a blank, which is the same stack with a layer of HfO₂, less this stack's.", "check_against_measurements": "This method missed its check: for six elements, differences between mean shifts were 0.32 V off, where 0.25 was allowed and predicting no change gives 0.44. That supports a large change's direction, and not its size. The other quantities are unchecked. No measured shift was compared for Li.", "limits": "There is no silicon channel, gate metal or fixed charge, and the layer was put at the interface by hand. The potentials have no explicit long-range electrostatics. PET-MAD's energies favour large dipoles more than r²SCAN's do, so it probably exaggerates differences between layers. The slab's free faces can set its gap. The melt's height is fixed by an assumed volume for each oxide, which the added thickness mostly repeats.", "note": "This is one small glass. Its step scatters from glass to glass by 0.6 to 1.2 V, depending on the layer, so only the mean of many is a prediction. A state's shares are as the DFT code divides it among the atoms, and another division would give other shares.", "zero_of_the_shifts": "The blank only adds HfO₂ to HfO₂, which should shift nothing, yet its vacuum step lies 0.26 ± 0.05 V from that of the stack with no layer, for an unknown cause. So the zero of these shifts is unsure by about that much, and those from the blank were mostly more negative than the measured ones.", "threshold_shift_of_all_cells_V": {"mean": -0.738, "standard_error": 0.068, "cells": 127, "mean_from_the_stack_with_no_layer": -0.471}, "r2SCAN": {"vacuum_step_hafnia_less_silica_eV": -1.359, "slab_gap_eV": 3.847, "highest_filled_state_shares": {"O": 0.92, "Si": 0.01, "Hf": 0.01, "La": 0.03, "Li": 0.02}, "lowest_empty_state_shares": {"O": 0.39, "Si": 0.0, "Hf": 0.61, "La": 0.0, "Li": 0.0}, "threshold_shift_V": -0.161, "largest_force_left_eV_per_angstrom": 0.165, "dopants": {"La": {"effective_coordination_number": 5.21, "oxygen_bond_angstrom": 2.421, "share_of_its_oxygens_on_Si": 0.35, "share_of_its_oxygens_on_Hf": 0.65}, "Li": {"effective_coordination_number": 3.76, "oxygen_bond_angstrom": 1.959, "share_of_its_oxygens_on_Si": 0.83, "share_of_its_oxygens_on_Hf": 0.33}}, "Si_O_Si_bridges": 43, "oxygens_on_one_Si": 10, "O_O_bonds": 0}, "structure_from_the_learned_potentials": {"cell_angstrom": [10.5, 10.5, 29.0], "elements": "O Si O Si O O O Si O O Si Si O O Si Si O Si O Si O O O O O O Si O O Si Si O Si O O O O O O O O O Si O Si Si Si Si O O O O O O O O Si Si O O O O Si Si O O Si O O O O Si O O Hf O Hf O O O O O O O Hf Hf O Hf O O O O O O O O O O O Hf O Hf O O O Hf Hf O Hf O Hf O O O O Hf O O O O O Hf Hf Hf O Hf O Hf O O O O O Hf Hf O Hf Hf Hf O Hf O Hf O La Li La La La O O Li O La O O O O La O O O", "tags": "100110101110011100010110001110011100100000011001011110001000101100111110121121111111111222122111222222212111222122212121222111112221211222211122111111111111111111", "positions_angstrom": [[5.095, 0.744, 12.018], [8.084, 5.656, 6.561], [2.458, 1.23, 7.757], [0.748, 1.041, 12.015], [4.118, 6.433, 9.934], [4.621, 7.228, 5.466], [2.253, 3.225, 9.801], [8.967, 0.831, 7.145], [1.936, 7.116, 13.503], [5.948, 8.227, 10.535], [2.421, 3.427, 11.389], [7.81, 8.662, 6.762], [7.625, 8.585, 8.395], [8.495, 6.73, 10.731], [1.46, 6.342, 12.173], [6.678, 9.27, 9.547], [8.011, 5.58, 8.189], [2.859, 3.557, 5.728], [8.404, 7.239, 6.234], [6.41, 4.57, 12.484], [5.014, 1.647, 7.204], [8.072, 9.313, 13.021], [2.263, 4.942, 11.96], [6.356, 9.006, 6.13], [0.539, 3.223, 7.925], [4.599, 8.04, 7.929], [5.286, 2.132, 11.271], [9.362, 4.572, 10.439], [5.99, 5.638, 11.362], [5.016, 5.669, 5.88], [3.93, 6.607, 8.355], [7.463, 10.25, 10.646], [1.232, 7.386, 9.208], [4.018, 2.139, 17.767], [9.648, 1.973, 6.196], [4.716, 5.544, 7.458], [0.976, 0.756, 10.415], [10.43, 6.488, 8.913], [6.643, 5.344, 5.796], [5.637, 10.237, 8.719], [2.336, 6.854, 8.113], [2.965, 3.714, 7.339], [6.07, 1.26, 8.35], [6.46, 3.027, 12.008], [5.076, 6.964, 11.138], [10.417, 3.417, 6.407], [4.815, 8.59, 6.4], [8.71, 10.06, 11.754], [9.85, 0.458, 8.44], [9.767, 9.351, 10.746], [9.586, 0.884, 12.289], [1.29, 2.572, 12.189], [1.566, 7.177, 10.792], [3.967, 4.629, 5.133], [7.546, 1.38, 7.703], [0.984, 8.976, 9.005], [4.826, 1.141, 16.58], [3.644, 0.997, 6.615], [3.87, 9.921, 6.185], [9.304, 4.615, 6.176], [3.959, 3.032, 11.62], [1.226, 3.705, 5.424], [9.035, 5.857, 9.418], [9.048, 5.541, 11.752], [8.76, 9.914, 6.357], [3.258, 1.998, 5.368], [0.119, 10.159, 9.608], [5.806, 1.902, 15.588], [5.741, 2.131, 9.689], [10.381, 5.98, 12.567], [7.998, 4.956, 12.838], [2.073, 2.758, 8.292], [8.498, 5.319, 20.067], [3.301, 9.089, 22.045], [7.155, 8.692, 14.852], [8.635, 7.862, 20.143], [1.549, 7.975, 22.331], [0.032, 4.809, 18.651], [1.545, 1.937, 19.959], [5.676, 0.077, 17.505], [0.79, 1.398, 16.134], [4.826, 4.715, 16.542], [5.012, 2.567, 20.187], [2.987, 10.171, 18.548], [3.468, 1.254, 19.708], [3.393, 6.391, 19.655], [5.029, 7.79, 20.239], [10.3, 0.062, 23.434], [8.548, 4.159, 23.86], [5.047, 4.159, 23.867], [1.556, 7.266, 20.13], [8.551, 1.354, 23.809], [1.552, 9.413, 23.857], [5.222, 5.326, 19.855], [6.773, 8.096, 18.297], [9.875, 7.393, 17.844], [10.299, 9.089, 22.044], [8.548, 9.411, 23.86], [5.049, 6.602, 23.81], [3.301, 5.309, 23.436], [10.296, 1.312, 21.849], [3.301, 0.058, 23.436], [1.546, 6.603, 23.802], [8.538, 2.475, 20.249], [1.545, 1.355, 23.806], [10.134, 1.099, 19.678], [10.218, 6.502, 19.669], [1.614, 8.831, 15.679], [6.8, 0.06, 23.436], [3.302, 3.839, 22.045], [8.548, 2.724, 22.334], [8.278, 0.029, 19.431], [6.795, 3.84, 22.046], [3.301, 1.312, 21.854], [5.05, 9.41, 23.863], [8.604, 3.906, 18.579], [6.794, 6.563, 21.854], [5.102, 10.49, 20.026], [6.797, 9.091, 22.044], [9.852, 2.262, 18.135], [10.299, 6.562, 21.849], [8.548, 7.975, 22.333], [6.798, 5.308, 23.438], [1.735, 10.32, 16.885], [1.73, 5.272, 15.819], [8.67, 8.946, 18.171], [5.795, 7.312, 15.382], [4.873, 8.999, 18.559], [1.552, 4.161, 23.859], [3.3, 6.562, 21.852], [5.053, 1.353, 23.812], [8.824, 3.826, 16.444], [8.551, 6.6, 23.804], [5.133, 3.982, 18.321], [6.858, 6.523, 19.698], [10.3, 3.837, 22.044], [5.049, 7.972, 22.335], [1.551, 2.724, 22.332], [10.3, 5.309, 23.433], [8.249, 9.695, 16.313], [6.704, 1.256, 19.733], [3.08, 4.598, 18.798], [5.048, 2.722, 22.336], [6.798, 1.314, 21.852], [3.857, 5.996, 14.877], [6.084, 9.686, 12.225], [0.237, 6.974, 15.386], [3.326, 9.406, 13.722], [9.002, 1.586, 16.087], [7.007, 5.211, 18.056], [3.695, 7.482, 18.027], [5.671, 1.154, 13.87], [1.596, 0.047, 12.918], [7.118, 5.292, 15.63], [6.848, 2.647, 18.286], [5.638, 9.757, 14.138], [0.064, 10.129, 18.294], [4.398, 7.502, 12.474], [1.546, 3.63, 17.31], [8.477, 7.098, 14.988], [5.587, 4.766, 13.835], [3.53, 0.358, 15.911]]}, "structure_after_r2SCAN": {"cell_angstrom": [10.5, 10.5, 29.0], "elements": "O Si O Si O O O Si O O Si Si O O Si Si O Si O Si O O O O O O Si O O Si Si O Si O O O O O O O O O Si O Si Si Si Si O O O O O O O O Si Si O O O O Si Si O O Si O O O O Si O O Hf O Hf O O O O O O O Hf Hf O Hf O O O O O O O O O O O Hf O Hf O O O Hf Hf O Hf O Hf O O O O Hf O O O O O Hf Hf Hf O Hf O Hf O O O O O Hf Hf O Hf Hf Hf O Hf O Hf O La Li La La La O O Li O La O O O O La O O O", "tags": "100110101110011100010110001110011100100000011001011110001000101100111110121121111111111222122111222222212111222122212121222111112221211222211122111111111111111111", "positions_angstrom": [[5.098, 0.565, 11.876], [8.084, 5.656, 6.561], [2.458, 1.23, 7.757], [0.758, 1.076, 11.957], [4.161, 6.394, 9.917], [4.621, 7.228, 5.466], [2.297, 3.205, 9.789], [8.967, 0.831, 7.145], [2.062, 7.091, 13.356], [6.034, 8.149, 10.498], [2.476, 3.384, 11.371], [7.81, 8.662, 6.762], [7.625, 8.585, 8.395], [8.575, 6.656, 10.764], [1.57, 6.275, 12.08], [6.689, 9.271, 9.54], [8.011, 5.58, 8.189], [2.859, 3.557, 5.728], [8.404, 7.239, 6.234], [6.487, 4.459, 12.392], [5.014, 1.647, 7.204], [8.154, 9.515, 13.082], [2.403, 4.916, 11.856], [6.356, 9.006, 6.13], [0.539, 3.223, 7.925], [4.599, 8.04, 7.929], [5.291, 2.017, 11.245], [9.421, 4.499, 10.351], [6.111, 5.472, 11.191], [5.016, 5.669, 5.88], [3.93, 6.607, 8.355], [7.485, 10.243, 10.63], [1.228, 7.389, 9.185], [4.647, 1.785, 17.444], [9.648, 1.973, 6.196], [4.716, 5.544, 7.458], [1.017, 0.789, 10.363], [10.43, 6.488, 8.913], [6.643, 5.344, 5.796], [5.637, 10.237, 8.719], [2.336, 6.854, 8.113], [2.965, 3.714, 7.339], [6.07, 1.26, 8.35], [6.465, 2.874, 12.036], [5.204, 6.832, 11.082], [10.417, 3.417, 6.407], [4.815, 8.59, 6.4], [8.741, 10.148, 11.745], [9.85, 0.458, 8.44], [9.803, 9.404, 10.772], [9.593, 1.018, 12.204], [1.306, 2.598, 12.18], [1.608, 7.17, 10.744], [3.967, 4.629, 5.133], [7.546, 1.38, 7.703], [0.984, 8.976, 9.005], [5.247, 0.858, 16.111], [3.644, 0.997, 6.615], [3.87, 9.921, 6.185], [9.304, 4.615, 6.176], [3.968, 2.883, 11.639], [1.226, 3.705, 5.424], [9.054, 5.824, 9.405], [9.156, 5.419, 11.701], [8.76, 9.914, 6.357], [3.258, 1.998, 5.368], [0.138, 10.174, 9.598], [6.294, 1.648, 15.21], [5.749, 2.136, 9.677], [10.509, 5.83, 12.501], [8.105, 4.773, 12.75], [2.073, 2.758, 8.292], [8.992, 5.123, 19.669], [3.83, 8.854, 21.687], [7.221, 8.775, 14.987], [9.157, 7.641, 19.824], [2.078, 7.74, 21.972], [0.532, 4.578, 18.319], [2.108, 1.667, 19.518], [6.035, -0.496, 16.658], [1.193, 1.187, 15.804], [5.147, 4.494, 16.307], [5.539, 2.302, 19.855], [3.542, 9.88, 18.137], [4.04, 0.946, 19.315], [3.884, 6.096, 19.33], [5.505, 7.563, 19.838], [10.829, -0.173, 23.075], [9.077, 3.924, 23.501], [5.576, 3.924, 23.509], [2.073, 7.026, 19.8], [9.08, 1.118, 23.45], [2.081, 9.178, 23.499], [5.719, 5.079, 19.556], [7.339, 7.897, 17.968], [10.384, 7.222, 17.534], [10.828, 8.854, 21.686], [9.077, 9.176, 23.501], [5.578, 6.367, 23.452], [3.83, 5.074, 23.077], [10.825, 1.077, 21.49], [3.83, -0.177, 23.078], [2.075, 6.368, 23.444], [9.072, 2.316, 19.898], [2.074, 1.12, 23.448], [10.665, 0.951, 19.302], [10.73, 6.277, 19.32], [2.065, 8.606, 15.466], [7.329, -0.175, 23.077], [3.831, 3.604, 21.686], [9.077, 2.488, 21.975], [8.844, -0.169, 19.222], [7.324, 3.605, 21.688], [3.83, 1.077, 21.495], [5.579, 9.175, 23.504], [9.092, 3.714, 18.163], [7.323, 6.328, 21.495], [5.759, 10.248, 19.376], [7.326, 8.856, 21.685], [10.307, 2.061, 17.731], [10.828, 6.326, 21.491], [9.077, 7.74, 21.975], [7.327, 5.073, 23.079], [2.161, 10.141, 16.592], [1.983, 5.177, 15.614], [9.215, 8.81, 17.931], [6.012, 7.311, 15.594], [5.365, 8.636, 18.03], [2.081, 3.926, 23.501], [3.83, 6.327, 21.494], [5.582, 1.118, 23.454], [9.235, 3.759, 16.062], [9.08, 6.365, 23.445], [5.619, 3.724, 18.019], [7.348, 6.305, 19.352], [10.829, 3.602, 21.686], [5.578, 7.737, 21.976], [2.08, 2.488, 21.974], [10.829, 5.074, 23.074], [8.754, 9.732, 16.177], [7.288, 1.086, 19.425], [3.561, 4.279, 18.536], [5.577, 2.487, 21.978], [7.327, 1.079, 21.494], [4.067, 6.125, 14.975], [6.231, 9.426, 12.153], [0.429, 6.865, 15.158], [3.448, 9.392, 13.356], [9.437, 1.48, 15.53], [7.417, 4.982, 17.736], [4.124, 7.113, 17.644], [6.017, 0.915, 13.554], [1.522, 0.033, 12.865], [7.405, 5.264, 15.373], [7.371, 2.396, 17.917], [5.711, 9.524, 13.938], [0.619, 9.908, 18.059], [4.575, 7.335, 12.449], [2.008, 3.405, 16.961], [8.6, 7.197, 14.827], [5.706, 4.841, 13.719], [3.814, 0.347, 15.485]]}, "run_times": ["melt and quench of 2 cells with the learned potential PET-MAD, 64 runs (162 atoms): 2,010 to 5,324 s each on 4 vCPUs (AMD EPYC, Intel Xeon).", "r²SCAN relaxation, 127 runs (162 atoms): 122 to 1,111 s each on 16 vCPUs (AMD EPYC, Intel Xeon).", "HSE06 single point, 4 runs (162 atoms): 418 to 564 s each on 16 vCPUs (AMD EPYC)."]}